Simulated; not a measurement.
{"formula": "Sc8OsAg2", "space_group": "C2/m", "property": "Mössbauer parameters", "of": {"nucleus": "189Os"}, "method": {"name": "r²SCAN", "program": "dft", "known_error": "These runs use's own PAW data, which differ from the ground state's."}, "notes": ["The parameters are for atoms at rest. Velocities are for the γ ray of 36.2 keV. The coupling is eQVzz, for the ground level's tabulated quadrupole moment Q of +860 mb (Stone, IAEA, INDC(NDS)-0833, 2021).", "The isomer shift is against a source of ¹⁸⁹Ir, from the density at the nucleus by a straight line that is fitted to the measured shifts of 5 sites. So few sites, none of them in an alloy, make the known error itself unsure, and three of them are complex ions, which we calculated in salts of our own choice. We haven't compared this nucleus's calculated couplings with measured ones.", "Spin–orbit coupling is left out, which can move the gradients at and beside Os. In our tests it moved some heavy elements' by next to nothing, and Bi's in Bi₂Se₃ by over half."], "values": {"sites": {"Os": {"isomer_shift_mm_per_s": -2.01, "quadrupole_coupling_mm_per_s": -13.33, "Vzz_1e21_V_per_m2": -18.7, "asymmetry": 0.57, "Vzz_axis": "along b"}}}, "structure": {"cell": {"a": 15.981, "b": 4.872, "c": 6.458, "beta": 109.84}, "sites": [["Sc", "4i", 0.0955, 0, 0.4313], ["Sc", "4i", 0.1617, 0, 0.9602], ["Sc", "4i", 0.3073, 0, 0.7131], ["Sc", "4i", 0.4739, 0, 0.2036], ["Os", "2a", 0, 0, 0], ["Ag", "4i", 0.3184, 0, 0.3034]], "relaxed_in": "r²SCAN", "starting_structure": "a calculated one from the Open Quantum Materials Database"}, "ground_state": {"method": "r²SCAN", "program": "dft", "energy_above_hull_meV_per_atom": 0, "magnetic_order": "none"}, "notes_on_the_results": {"notes": ["By Löwdin's projections in the DFT code, Os's d orbitals hold 7.27 electrons, and dxy + dx²−y² − (dxz + dyz)/2 − dz² is −0.02, with z along the axis of Vzz. These counts move charge from anions to cations, so they compare only between sites with like neighbours, and to about 0.03 electron. A positive imbalance makes Vzz more positive, but uneven p orbitals, which aren't counted, often outweigh it."]}, "run_times": {"this_property": ["r²SCAN single point with electric field gradients (11 atoms, 960 k-points): 3.9 min on 4 vCPUs (Intel Xeon).", "r²SCAN single point with electric field gradients on a coarser k-mesh as a check (11 atoms, 384 k-points): 1.8 min on 4 vCPUs (Intel Xeon).", "r²SCAN single point (11 atoms, 384 k-points): 10 s on 16 vCPUs (AMD EPYC).", "Together these used 25 vCPU-minutes."]}}